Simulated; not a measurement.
{"material": "amorphous Zn₈₀Hf₂₀ oxide", "nominal_atomic_percent": {"Hf": 9.09, "O": 54.55, "Zn": 36.36}, "how_its_cells_were_made": "The learned potential PET-MAD-S 1.6 cooled 6 melts of about 99 atoms (starting temperature 3500 to 4100 K) at 78 to 91 K/ps, with its pressure corrected to DFT's, to 45% of their starting temperature, and then to 300 K in a few ps. VASP, in r²SCAN+rVV10 without spin, then relaxed each glass's atoms and volume at 0 K. Springs kept the hot anions from pairing. So fast a quench leaves more disorder than a real glass has, and the composition may really crystallise or unmix.", "cell": "Number 3 of 6. One cell's values scatter about the glass's.", "atoms_in_the_cell": {"Hf": 9, "O": 54, "Zn": 36}, "structure": {"method": "A learned potential's quench, last relaxed in r²SCAN+rVV10 by our DFT code.", "cubic_cell_side_angstrom": 10.618, "positions_angstrom": {"Hf": [[6.84, 7.32, 7.86], [3.46, 7.64, 8.23], [3.94, 0.07, 3.51], [0.96, 7.73, 6.37], [3.38, 2.15, 8.77], [5.55, 5.23, 5.62], [0.03, 6.55, 2.78], [7.81, 6.63, 0.28], [8.74, 1.33, 2.43]], "O": [[2.78, 1.6, 2.53], [9.44, 3.85, 6.76], [0.1, 5.08, 9.46], [7.77, 0.95, 6.34], [4.76, 10.05, 1.68], [9.97, 6.93, 7.13], [5.1, 3.4, 9.27], [4.23, 6.65, 4.84], [1.19, 4.98, 2.08], [1.21, 3.75, 4.78], [2.21, 6.19, 7.12], [7.8, 9.03, 7.54], [7.99, 2.93, 9.32], [9.28, 8.03, 10.37], [10.25, 2.72, 1.55], [1.34, 6.89, 4.48], [6.88, 2.15, 1.51], [7.96, 5.95, 8.94], [9.79, 8.44, 3.04], [4.14, 1.24, 10.46], [1.33, 8.19, 8.61], [6.91, 0.25, 9.6], [2.22, 3.32, 7.57], [6.26, 5.27, 0.44], [6.47, 7.87, 9.88], [0.94, 7.62, 1.31], [2.82, 8.71, 6.55], [3.14, 6.02, 9.82], [1.28, 10.39, 0.48], [2.25, 3.27, 10.3], [2.29, 0.54, 8.31], [5.03, 6.13, 7.68], [8.57, 2.96, 3.77], [9.06, 0.15, 0.81], [9.04, 5.73, 1.63], [6.44, 3.54, 6.31], [9.77, 0.08, 8.66], [5.38, 1.61, 4.05], [2.41, 9.4, 3.56], [3.73, 8.66, 9.99], [6.8, 7.55, 1.92], [10.52, 0.82, 3.32], [9.61, 5.5, 4.2], [3.95, 3.95, 5.19], [0.28, 9.66, 5.96], [4.31, 4.06, 2.01], [6.31, 4.89, 3.7], [7.78, 10.51, 3.38], [3.86, 6.98, 1.83], [5.18, 8.65, 7.55], [4.96, 1.37, 7.54], [5.3, 9.62, 4.55], [3.05, 1.03, 5.2], [7.19, 6.38, 6.06]], "Zn": [[10.54, 3.58, 3.38], [4.58, 8.36, 5.69], [10.35, 9.2, 1.06], [4.7, 2.19, 5.82], [8.27, 9.44, 9.5], [2.93, 5.21, 1.29], [0.9, 10.11, 9.14], [6.7, 0.29, 4.91], [5.76, 3.09, 2.95], [2.16, 10.59, 6.49], [5.44, 5.88, 2.24], [0.64, 3.41, 6.59], [6.5, 2.61, 8.03], [1.93, 4.87, 8.72], [0.48, 4.02, 0.43], [9.03, 5.7, 6.0], [2.49, 5.29, 5.37], [9.19, 10.29, 6.82], [2.67, 2.69, 4.16], [3.51, 2.63, 1.05], [10.41, 7.02, 9.11], [6.61, 3.4, 0.06], [0.46, 9.75, 3.95], [3.18, 10.28, 0.34], [8.17, 2.74, 5.68], [6.08, 10.38, 7.89], [0.99, 1.23, 1.72], [3.02, 7.57, 3.5], [2.46, 7.59, 0.34], [5.26, 8.35, 0.79], [4.96, 5.28, 9.51], [9.08, 4.37, 8.62], [8.14, 4.83, 3.15], [7.87, 8.72, 2.9], [8.77, 1.27, 9.81], [5.92, 0.65, 0.57]]}}, "density": {"method": "The volume that VASP's r²SCAN+rVV10 gave after the learned potential's quench.", "known_error": "It was 4% from the measured density (root mean square) in 45 oxide glasses and dense films.", "g_per_cm3": 6.69}, "thermal_conductivity": {"method": "Calculated by the harmonic theory of Allen and Feldman, in r²SCAN+rVV10 without spin, by our plane-wave PAW DFT code. That relaxed the cell's atoms again at its volume, to 0.003 eV/Å, and found its force constants by perturbation theory, at 500 eV and Γ. They were interpolated to 4×4×4 wavevectors, with the long-ranged forces of the Born charges. A mode's diffusivity sums its couplings to the others by the heat flux, and we gave that sum's delta function a Gaussian's standard deviation of 0.91 meV, which is four spacings of the lower half of the modes. The modes have Bose–Einstein statistics, and the structure is frozen at every temperature. Anharmonicity, the long free paths of sound waves, any electrons' heat and a film's interfaces are left out.", "known_error": "It usually reads low, and it failed its check on films. For about 55 bulk oxide glasses at room temperature, it gave a median 0.8 of the measured value, and 0.65 to 1.1 for eight in ten. About a quarter of those were measured as diffusivities, which we multiplied by our own heat capacities. For 19 oxide and nitride films the median was 0.8 too, but that range was 0.5 to 1.6, and it predicted the changes between one laboratory's films no better than assuming none. In–Zn and In–Ga–Zn oxides read 0.45 to 0.75, and no oxide of Hf or Zr could be checked. Other temperatures are nearly unchecked, and the cold values can be much lower still, as Si₃N₄'s was at 100 K.", "at_300_k_w_per_m_k": 0.759, "along_x_y_and_z_at_300_k_w_per_m_k": [0.778, 0.769, 0.73], "by_temperature_w_per_m_k": {"100 K": 0.436, "150 K": 0.566, "200 K": 0.656, "250 K": 0.717, "300 K": 0.759, "400 K": 0.81, "500 K": 0.837, "600 K": 0.853}}, "dielectric_response": {"method": "Perturbation theory in r²SCAN+rVV10 by our DFT code, on a shifted 2×2×2 mesh, with the ions' part from the harmonic modes at Γ. One soft mode can dominate that part in a cell.", "known_error": "These weren't themselves checked against measurements. In 356 oxide cells both constants were a median 2% above those of a method in VASP, whose static constant erred by about 25% against measured oxides. That one was 1.6 to 1.8 times too high for five of nine films with much La or Zr, and only 0.4 to 0.6 of the four highest measured constants, those of Nb₂O₅, SrTa₂O₆, LaLuO₃ and a bismuth borate.", "electronic_dielectric_constant": 4.15, "static_dielectric_constant": 16.0, "mean_born_charges_e": {"Hf": 4.91, "O": -2.24, "Zn": 2.13}}, "run_times": ["r²SCAN+rVV10 relaxation, perturbation theory with a field and Allen–Feldman sums in our DFT code (99 atoms): 651 s on 16 vCPUs (AMD EPYC)."]}